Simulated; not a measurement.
{"series": "Sc on In in InGaZnO₄", "what_changes": "the dopant's concentration, and with it the shape of its ordered array", "about": "These values are gathered from the members' own records, and the series may have further members that aren't given here. A pair of members is compared in the methods that have both. The methods disagree on it if two put it in opposite orders, each by more than any stated margin, and it's otherwise too close to tell if one is within that margin. Signs are counted likewise. A percentage is null where the mean size is within the margin. Agreement between methods doesn't show that they're right.", "quantities": [{"quantity": "free electrons for each dopant, with holes negative", "methods_and_checks": ["Plane-wave PAW calculations in VASP 6.6.1 (our patched build) of ordered supercells with the undoped lattice, on r²SCAN's structures (with rVV10 in a layered host), with no spin–orbit coupling. Our own script unfolds their bands onto the host's."], "members": [{"member": "6.25% of the In sites (7.7×10²⁰ cm⁻³)", "r²SCAN": 0.0, "TASK": 0.0, "LAK": 0.0}, {"member": "11.1% of the In sites (1.4×10²¹ cm⁻³)", "HSE06": 0.0, "r²SCAN": 0.0, "TASK": 0.0, "LAK": 0.0}, {"member": "25% of the In sites (3.1×10²¹ cm⁻³)", "HSE06": 0.0, "r²SCAN": 0.0, "TASK": 0.0, "LAK": 0.0}], "agreement": {"margin": 0.15, "all methods": {"on_each_member's_sign": {"agree": 0, "disagree": 0, "too_close_to_tell": 3}, "on_each_pair's_order": {"agree": 0, "disagree": 0, "too_close_to_tell": 3}}, "TASK against r²SCAN": {"on_each_member's_sign": {"agree": 0, "disagree": 0, "too_close_to_tell": 3}, "on_each_pair's_order": {"agree": 0, "disagree": 0, "too_close_to_tell": 3}, "mean_difference": 0.0, "mean_absolute_difference_as_percent_of_the_mean_size": null, "mean_absolute_difference_in_changes_between_members_as_percent_of_their_mean_size": null}, "LAK against r²SCAN": {"on_each_member's_sign": {"agree": 0, "disagree": 0, "too_close_to_tell": 3}, "on_each_pair's_order": {"agree": 0, "disagree": 0, "too_close_to_tell": 3}, "mean_difference": 0.0, "mean_absolute_difference_as_percent_of_the_mean_size": null, "mean_absolute_difference_in_changes_between_members_as_percent_of_their_mean_size": null}, "HSE06 against r²SCAN": {"on_each_member's_sign": {"agree": 0, "disagree": 0, "too_close_to_tell": 2}, "on_each_pair's_order": {"agree": 0, "disagree": 0, "too_close_to_tell": 1}, "mean_difference": 0.0, "mean_absolute_difference_as_percent_of_the_mean_size": null, "mean_absolute_difference_in_changes_between_members_as_percent_of_their_mean_size": null}}}, {"quantity": "the gap between the cell's own filled and empty bands, at the undoped lattice, in eV", "methods_and_checks": ["Plane-wave PAW calculations in VASP 6.6.1 (our patched build) of ordered supercells with the undoped lattice, on r²SCAN's structures (with rVV10 in a layered host), with no spin–orbit coupling. Our own script unfolds their bands onto the host's. It's over the k-points that were run, and counts the dopant's own bands. It's negative where they overlap, and isn't given where the carriers are clearly free or a band is partly filled. "], "members": [{"member": "6.25% of the In sites (7.7×10²⁰ cm⁻³)", "r²SCAN": 1.817, "TASK": 2.742, "LAK": 2.046}, {"member": "11.1% of the In sites (1.4×10²¹ cm⁻³)", "HSE06": 3.118, "r²SCAN": 1.876, "TASK": 2.799, "LAK": 2.102}, {"member": "25% of the In sites (3.1×10²¹ cm⁻³)", "HSE06": 3.276, "r²SCAN": 2.034, "TASK": 2.962, "LAK": 2.257}], "agreement": {"margin": 0.01, "all methods": {"on_each_member's_sign": {"agree": 3, "disagree": 0}, "on_each_pair's_order": {"agree": 3, "disagree": 0}}, "TASK against r²SCAN": {"on_each_member's_sign": {"agree": 3, "disagree": 0}, "on_each_pair's_order": {"agree": 3, "disagree": 0}, "mean_difference": 0.925, "mean_absolute_difference_as_percent_of_the_mean_size": 48.5, "mean_absolute_difference_in_changes_between_members_as_percent_of_their_mean_size": 2.3}, "LAK against r²SCAN": {"on_each_member's_sign": {"agree": 3, "disagree": 0}, "on_each_pair's_order": {"agree": 3, "disagree": 0}, "mean_difference": 0.226, "mean_absolute_difference_as_percent_of_the_mean_size": 11.8, "mean_absolute_difference_in_changes_between_members_as_percent_of_their_mean_size": 2.8}, "HSE06 against r²SCAN": {"on_each_member's_sign": {"agree": 2, "disagree": 0}, "on_each_pair's_order": {"agree": 1, "disagree": 0}, "mean_difference": 1.24, "mean_absolute_difference_as_percent_of_the_mean_size": 63.5, "mean_absolute_difference_in_changes_between_members_as_percent_of_their_mean_size": 0.0}}}, {"quantity": "the change in the gap between the host's band edges, at the undoped lattice, in eV", "methods_and_checks": ["Plane-wave PAW calculations in VASP 6.6.1 (our patched build) of ordered supercells with the undoped lattice, on r²SCAN's structures (with rVV10 in a layered host), with no spin–orbit coupling. Our own script unfolds their bands onto the host's. None of these functionals has the carriers' dynamical screening, which narrows a real doped crystal's gap, and only the hybrid has part of their exchange. The gap's narrowing by carriers missed our check: for Si in β-Ga₂O₃ and Zn in GaAs, HSE06 gave only about 12% of that inferred from measurements, and the meta-GGAs about 5%. For 11 isovalent dopants in tetrahedral hosts and In₂O₃, HSE06's change of gap, with the lattice free, always had the measured sign, and a median error of 0.02 eV, or 18% (15 to 34% in the meta-GGAs). It missed our check on the differences between one host's dopants. The array's shape matters. For 147 dopants in two shapes of cell, scaled to one concentration, r²SCAN's change of gap differed by a median of 0.012 eV (28% of it), and for one in ten by over 0.04 eV, or more than its own size. The edges are the host's own, at 0.33 of the way from Γ to Z and at Γ, and each is the mean of any states that the dopant splits, at one k-point of the cell. Its own states, a split-off one or another valley may lie further into the gap."], "members": [{"member": "6.25% of the In sites (7.7×10²⁰ cm⁻³)", "r²SCAN": 0.072, "TASK": 0.07, "LAK": 0.069}, {"member": "11.1% of the In sites (1.4×10²¹ cm⁻³)", "HSE06": 0.124, "r²SCAN": 0.128, "TASK": 0.128, "LAK": 0.122}, {"member": "25% of the In sites (3.1×10²¹ cm⁻³)", "HSE06": 0.28, "r²SCAN": 0.286, "TASK": 0.294, "LAK": 0.275}], "agreement": {"margin": 0.01, "all methods": {"on_each_member's_sign": {"agree": 3, "disagree": 0}, "on_each_pair's_order": {"agree": 3, "disagree": 0}}, "TASK against r²SCAN": {"on_each_member's_sign": {"agree": 3, "disagree": 0}, "on_each_pair's_order": {"agree": 3, "disagree": 0}, "mean_difference": 0.002, "mean_absolute_difference_as_percent_of_the_mean_size": 2.1, "mean_absolute_difference_in_changes_between_members_as_percent_of_their_mean_size": 4.7}, "LAK against r²SCAN": {"on_each_member's_sign": {"agree": 3, "disagree": 0}, "on_each_pair's_order": {"agree": 3, "disagree": 0}, "mean_difference": -0.00667, "mean_absolute_difference_as_percent_of_the_mean_size": 4.1, "mean_absolute_difference_in_changes_between_members_as_percent_of_their_mean_size": 3.7}, "HSE06 against r²SCAN": {"on_each_member's_sign": {"agree": 2, "disagree": 0}, "on_each_pair's_order": {"agree": 1, "disagree": 0}, "mean_difference": -0.005, "mean_absolute_difference_as_percent_of_the_mean_size": 2.4, "mean_absolute_difference_in_changes_between_members_as_percent_of_their_mean_size": 1.3}}}, {"quantity": "the change in the gap once the lattice is free, in eV", "methods_and_checks": ["Plane-wave PAW calculations in VASP 6.6.1 (our patched build) of ordered supercells with the undoped lattice, on r²SCAN's structures (with rVV10 in a layered host), with no spin–orbit coupling. Our own script unfolds their bands onto the host's. None of these functionals has the carriers' dynamical screening, which narrows a real doped crystal's gap, and only the hybrid has part of their exchange. The gap's narrowing by carriers missed our check: for Si in β-Ga₂O₃ and Zn in GaAs, HSE06 gave only about 12% of that inferred from measurements, and the meta-GGAs about 5%. For 11 isovalent dopants in tetrahedral hosts and In₂O₃, HSE06's change of gap, with the lattice free, always had the measured sign, and a median error of 0.02 eV, or 18% (15 to 34% in the meta-GGAs). It missed our check on the differences between one host's dopants. The array's shape matters. For 147 dopants in two shapes of cell, scaled to one concentration, r²SCAN's change of gap differed by a median of 0.012 eV (28% of it), and for one in ten by over 0.04 eV, or more than its own size. The edges are the host's own, at 0.33 of the way from Γ to Z and at Γ, and each is the mean of any states that the dopant splits, at one k-point of the cell. Its own states, a split-off one or another valley may lie further into the gap. To that is added the undoped host's change of gap, in r²SCAN, under the strain that would free the doped cell."], "members": [{"member": "6.25% of the In sites (7.7×10²⁰ cm⁻³)", "r²SCAN": 0.078, "TASK": 0.076, "LAK": 0.075}, {"member": "11.1% of the In sites (1.4×10²¹ cm⁻³)", "HSE06": 0.135, "r²SCAN": 0.138, "TASK": 0.138, "LAK": 0.132}, {"member": "25% of the In sites (3.1×10²¹ cm⁻³)", "HSE06": 0.304, "r²SCAN": 0.31, "TASK": 0.317, "LAK": 0.299}], "agreement": {"margin": 0.01, "all methods": {"on_each_member's_sign": {"agree": 3, "disagree": 0}, "on_each_pair's_order": {"agree": 3, "disagree": 0}}, "TASK against r²SCAN": {"on_each_member's_sign": {"agree": 3, "disagree": 0}, "on_each_pair's_order": {"agree": 3, "disagree": 0}, "mean_difference": 0.00167, "mean_absolute_difference_as_percent_of_the_mean_size": 1.7, "mean_absolute_difference_in_changes_between_members_as_percent_of_their_mean_size": 3.9}, "LAK against r²SCAN": {"on_each_member's_sign": {"agree": 3, "disagree": 0}, "on_each_pair's_order": {"agree": 3, "disagree": 0}, "mean_difference": -0.00667, "mean_absolute_difference_as_percent_of_the_mean_size": 3.8, "mean_absolute_difference_in_changes_between_members_as_percent_of_their_mean_size": 3.4}, "HSE06 against r²SCAN": {"on_each_member's_sign": {"agree": 2, "disagree": 0}, "on_each_pair's_order": {"agree": 1, "disagree": 0}, "mean_difference": -0.0045, "mean_absolute_difference_as_percent_of_the_mean_size": 2.0, "mean_absolute_difference_in_changes_between_members_as_percent_of_their_mean_size": 1.7}}}, {"quantity": "the lattice's mean linear strain over the dopants' density, in Å³", "methods_and_checks": ["r²SCAN in VASP 6.6.1 (our patched build): the stress of an ordered supercell, relaxed at the undoped lattice, over the host's stiffness. Against measured lattices, for 17 dopants in Si, Ge, diamond, GaAs, GaSb and two oxides, the median error in the strain over the dopants' density was 0.25 Å³, or 9%, with every sign right, which passed our check. In those oxides, Nb's in SrTiO₃ was 1% too large, and Sn's in In₂O₃ 37% too small. It has no layered host."], "members": [{"member": "6.25% of the In sites (7.7×10²⁰ cm⁻³)", "r²SCAN": -0.7}, {"member": "11.1% of the In sites (1.4×10²¹ cm⁻³)", "r²SCAN": -0.68}, {"member": "25% of the In sites (3.1×10²¹ cm⁻³)", "r²SCAN": -0.68}]}]}